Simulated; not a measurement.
{"formula": "Te2Se", "space_group": "P6_3mc", "property": "point defect", "of": {"defect": "P on Se's site"}, "method": {"name": "DD-RSH-CAM supercell at one k-point, with the atoms held where r²SCAN+rVV10 left them after a search in PBEsol, and corrected for its size", "program": "VASP 6.6.1, with our DFT code for the band gap and the permittivities, our DFT code for the step to the valence-band top, and pydefect 0.10.1 for the correction", "known_error": "Four deep acceptors' levels were 0.4 to 1.2 eV deeper than measured. Any check of this hybrid's levels against measurement, here or in the notes, used r²SCAN's step from the supercell's highest filled level to the valence-band top. None was repeated with the hybrid's own step, which is used here. That step is calculated in our DFT code, and is taken to be the same in VASP."}, "notes": ["Charges from +1 to −1 were calculated, in a supercell of 48 atoms whose images lie 10.8 Å apart. There, at one mean-value k-point, away from Γ, VASP relaxed ten defect structures with PBEsol, and then, with r²SCAN+rVV10, the best at each charge that the defect held. A relaxation stops, often at its first step in the second functional, once it is predicted to gain under 4 meV more in the first or 8 meV in the second, and that gain is counted. One that runs out of steps may have up to 50 meV left. The size correction (after Kumagai and Oba) uses a static permittivity of 18 to 194 by axis.", "Only the nearest neighbours are listed, so longer bonds may be left out.", "The remaining notes are on the crystal's structure and ground state.", "Without spin–orbit coupling, a narrow gap in r²SCAN+rVV10 of a compound of Sb, Te, Hg or Tl can be too wide as well as too narrow.", "With spin–orbit coupling a gap in r²SCAN+rVV10 is usually too narrow, so it needn't be nearer the real one than the gap without."], "values": {"host_band_gap_eV": 0.7, "stable_charges": [1, -1], "transition_levels": [{"charges": "+1/-1", "above_valence_band_eV": null, "below_conduction_band_eV": null}]}, "structure": {"cell": {"a": 4.07, "c": 12.738}, "sites": [["Te", "2a", 0, 0, 0], ["Te", "2b", "1/3", "2/3", 0.1472], ["Se", "2b", "1/3", "2/3", 0.7738]], "relaxed_in": "r²SCAN+rVV10", "starting_structure": "a calculated one from the Open Quantum Materials Database"}, "ground_state": {"method": "r²SCAN+rVV10", "program": "our DFT code", "energy_above_hull_meV_per_atom": 56, "magnetic_order": "none"}, "notes_on_the_results": {"notes": ["VASP then ran DD-RSH-CAM on three of the defect's structures and on the perfect cell, with the atoms held. Those are the states that were stable in r²SCAN or might become so, and the hybrid hasn't tested any other charge. The valence-band top is the perfect cell's highest level, moved by DD-RSH-CAM's own step from its k-point to the true top, and the gap of 0.7 eV is DD-RSH-CAM's by our DFT code. These values leave out spin–orbit coupling, which narrows the ground state's gap by 0.31 eV. The step from the perfect cell's highest filled level to the valence-band top is 0.15 eV, by two DD-RSH-CAM runs in our DFT code on r²SCAN+rVV10's structures: the perfect supercell at its one k-point, and the crystal's own cell on a k-mesh. Having only one k-point shifts that level, usually downwards through the exact exchange, and counting the step from it cancels that error. DD-RSH-CAM's share of exact exchange falls from 100% at short range to 4% at long range, which is the inverse of the crystal's electronic permittivity, and is half way between at 0.4 Å.", "As the Fermi level rises through the gap, the defect's charge goes from +1 to −1.", "At a charge of −1, it has 3 Te at 2.65 Å, where Se had 3 Te at 2.85 Å. At a charge of +1, it has 1 Se at 2.24 Å and 2 Te at 2.55 to 2.83 Å, where Se had 3 Te at 2.85 Å (of which 1 Te is now 3.71 Å away), and lies 0.9 Å off the site, and one Se atom has moved 1.0 Å towards the defect's site.", "With two or more holes, this defect may have a lower structure than the search found, since the atoms around it can then bond or move in more ways than were tried. So the values that this is likeliest to change aren't given, and the others are for the structures that were found.", "The remaining notes are on the crystal's structure and ground state.", "The crystal's relaxation began in space group Cmc2_1 with 6 atoms in the primitive cell, and ended within 0.03 Å of the higher symmetry of space group P6_3mc.", "The crystal lies 56 meV per atom above another structure of this formula, one from our own calculations in space group C2, whose strongest bonds, judged by their lengths, form chains."]}, "run_times": {"this_property": ["Our DFT code, r²SCAN DFPT permittivity and Born charges with their ground state (6 atoms, 243 k-points, 784-point k-mesh for the density and further k-points of its own for the field's response): 88 s on 16 vCPUs (AMD EPYC).", "Our DFT code, RPA@r²SCAN dielectric matrix at one q-point with its ground state (6 atoms, 4 k-points, 762 empty bands, 150 eV screening cutoff): 14 s on 16 vCPUs (AMD EPYC).", "Our DFT code, DD-RSH-CAM single point (6 atoms, 96 k-points): 50 s on 16 vCPUs (AMD EPYC).", "Our DFT code, DD-RSH-CAM's screened stand-in single point with band energies (6 atoms, 96 k-points, bands at 9 k-points): 2.8 min on 16 vCPUs (Intel Xeon).", "Our DFT code, r²SCAN single point, 2 runs (6 atoms): 11 s (48 k-points) and 18 s (243 k-points) on 4 vCPUs (AMD EPYC).", "Our DFT code, r²SCAN single point with band energies, 4 runs (6 atoms, 128 k-points): from 14 s (bands at 10 k-points) to 35 s (bands at 147 k-points) on 4 vCPUs (AMD EPYC), summing to 93 s.", "Our DFT code, HSE06 single point with band energies (6 atoms, 96 k-points, bands at 9 k-points): 2.6 min on 16 vCPUs (AMD EPYC).", "Our DFT code, r²SCAN single point with band energies (6 atoms, 96 k-points, bands at 4 k-points): 12 s on 4 vCPUs (AMD EPYC).", "Our DFT code, r²SCAN DFPT Γ-point phonons, permittivity and Born charges with their ground state (6 atoms, 243 k-points, 784-point k-mesh for the density and further k-points of its own for the field's response): 1.7 min on 16 vCPUs (AMD EPYC).", "pydefect, finite-size charge corrections, 11 runs: 2 to 3 s each on 4 vCPUs (AMD EPYC), summing to 32 s.", "Our DFT code, DD-RSH-CAM single point of the perfect supercell for the step to the valence-band top (48 atoms, 1 k-point): 32 s on 16 vCPUs (Intel Xeon).", "Our DFT code, DD-RSH-CAM single point with band edges for the step to the valence-band top (6 atoms, 98 k-points): 51 s on 16 vCPUs (Intel Xeon).", "Its runs, timed or not, include those on the perfect crystal, and the semilocal search for the defect's structures."]}}